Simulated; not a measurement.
{"formula": "Ba2IrF8", "space_group": "C2/m", "property": "Bader charges", "method": {"name": "r²SCAN, with Bader's analysis of the density", "program": "our DFT code", "known_error": "In our tests on over 100 crystals, our DFT code's and VASP's mean charges of an element differed by 0.01 e in the median, and by about 0.3 e at most, in perchlorates, where our DFT code's match a calculation with all the electrons."}, "notes": ["Sites are numbered by element in the order of the structure's list, and are given only where an element's atoms differ by 0.05 e or more.", "A Bader charge is not an oxidation state: in a salt it's usually smaller, and in an alloy it also counts how the atoms share the space.", "Our own script averages the atoms' charges, and gives any maximum of the density on a bond between two like atoms of a non-metal or metalloid to those atoms.", "The values leave out spin–orbit coupling.", "The remaining notes are on the crystal's structure and ground state.", "The magnetic orders were compared without spin–orbit coupling, which is strong on Ir, and can change which is lowest.", "r²SCAN can choose the wrong magnetic order, or give one to a crystal that really has none."], "caution": "The crystal's structure or ground state is in some doubt; see the notes after the results.", "values": {"mean_charges_e": {"Ba": 1.75, "Ir": 2.19, "F": -0.71}, "charges_of_unlike_sites_e": {"F1": -0.63, "F2": -0.84, "F3": -0.68}, "mean_basin_volumes_Å3": {"Ba": 24.6, "Ir": 12.4, "F": 16.2}}, "structure": {"cell": {"a": 10.709, "b": 8.011, "c": 4.929, "beta": 109.76}, "sites": [["Ba", "4i", 0.3355, 0, 0.6393], ["Ir", "2a", 0, 0, 0], ["F", "4i", 0.1099, 0, 0.765], ["F", "4i", 0.411, 0, 0.1932], ["F", "8j", 0.1195, 0.1693, 0.2427]], "relaxed_in": "r²SCAN", "starting_structure": "a calculated one from the Alexandria database"}, "ground_state": {"method": "r²SCAN", "program": "our DFT code", "energy_above_hull_meV_per_atom": 49, "magnetic_order": "antiferromagnetic"}, "notes_on_the_results": {"notes": ["The basins leave out 4% of the cell, where the density is under 0.001 electrons per bohr³.", "The remaining notes are on the crystal's structure and ground state.", "Without a U, the gap in r²SCAN of a compound with moments on an open d shell can be several times too narrow."]}, "run_times": {"this_property": ["Our DFT code, r²SCAN single point with Bader charges (22 atoms, 112 k-points, spin-polarised): 48 s on 16 vCPUs (AMD EPYC)."]}}